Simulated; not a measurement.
{"formula": "Ni4GeB", "space_group": "C2/c", "property": "orbital make-up of the electronic states", "method": {"name": "r²SCAN, with Löwdin's projections of the states", "program": "our DFT code", "known_error": "In our tests on 61 crystals, our DFT code and VASP agreed within 0.05 eV on a centre and 1 point on a share nine times in ten, but another choice of orbitals often changes a share by 10 to 60% of itself, and typically moves a centre by 0.1 eV, or by 0.3 for an early metal's d and 0.7 for a metal's p."}, "notes": ["Our DFT code projects the states on free atoms' orbitals, made orthogonal by Löwdin's method, and our own script averages over energy, so counts and shares are approximate.", "A shell's centre is the mean energy of the middle 80% of its filled states, over all its element's atoms, and its marks are the means around their 10% and 90% points. Its count includes its share of the bonds, so a formally empty shell has one too.", "Energies are from the Fermi level, and states are counted down to −12 eV, or −17 for Ge 4s, Ge 4p and B 2p. A shell may have gaps between its marks, so its centre is a mean and needn't be a level. Weight in a distant band can pull a mark far out, and the centre too.", "Densities of states are of both spins, and are converged to about 5%, except beside narrow peaks and in dips. Those at the Fermi level are averaged over about 0.1 eV, so beside a steep edge they take in its tail.", "The rest of the states lies in shells that aren't named, such as most elements' outer s, or in no orbital, as between the atoms. Most metals' empty p shells aren't projected on, so their neighbours' counts and shares take in part of that weight."], "structure": {"cell": {"a": 6.456, "b": 9.687, "c": 4.182, "beta": 109.4}, "sites": [["Ni", "8f", 0.1116, 0.1701, 0.0647], ["Ni", "8f", 0.2171, 0.4219, 0.3511], ["Ge", "4e", 0, 0.6285, 0.25], ["B", "4e", 0, 0.9973, 0.25]], "relaxed_in": "r²SCAN", "starting_structure": "a calculated one from the Alexandria database"}, "values": {"filled_shells": {"Ni 3d": {"electrons_per_atom": 8.9, "centre_eV": -2.2, "lower_mark_eV": -4.4, "upper_mark_eV": -0.8}, "Ge 4s": {"electrons_per_atom": 1.4, "centre_eV": -10.05, "lower_mark_eV": -11.9, "upper_mark_eV": -5.2}, "Ge 4p": {"electrons_per_atom": 3.2, "centre_eV": -4.71, "lower_mark_eV": -7.3, "upper_mark_eV": -1.9}, "B 2p": {"electrons_per_atom": 2.7, "centre_eV": -5.49, "lower_mark_eV": -9.3, "upper_mark_eV": -2.1}}, "states_at_the_fermi_level_per_eV_per_atom": 0.53, "mean_states_per_eV_per_atom_in_ranges_from_the_fermi_level": {"−1.5 to 0 eV": 1.49, "−0.3 to 0 eV": 0.6, "0 to 0.3 eV": 0.5, "0 to 1.5 eV": 0.33}, "shares_at_the_fermi_level_percent": {"Ni 3d": 74, "Ge 4p": 9, "B 2p": 7, "Ge 4s": 2, "the rest": 8}, "states_at_the_fermi_level_per_eV_per_atom_of_its_element": {"Ni 3d": 0.59, "Ge 4s": 0.065, "Ge 4p": 0.28, "B 2p": 0.24}}, "ground_state": {"method": "r²SCAN", "program": "our DFT code", "energy_above_hull_meV_per_atom": 45, "magnetic_order": "none"}, "notes_on_the_results": {"notes": ["Within 1.5 eV of the Fermi level the density of states, per eV and atom and averaged over about 0.1 eV, is highest (2.90) at −1.35 eV. It stays above half of that from −1.93 to −0.88 eV, which reaches beyond those 1.5 eV. Within 1.5 eV of the Fermi level it is lowest (0.17) at +1.15 eV."]}, "run_times": {"this_property": ["Our DFT code, r²SCAN single point with density of states (12 atoms, 441 k-points, 2,873-point k-mesh for the density of states): 58 s on 16 vCPUs (AMD EPYC)."]}}